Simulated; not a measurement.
{"formula": "Ag3AuSe2", "space_group": "I4_132", "property": "band gap", "method": {"name": "HSE06, without phonons or spin–orbit coupling, but for the values that name the coupling", "program": "dft", "known_error": "In our tests on 80 compounds of Cu or Ag, HSE06 missed the measured gap by 0.35 eV on average, and was usually too narrow."}, "notes": ["The change that spin–orbit coupling makes to the gap is from HSE06 made self-consistent with it."], "caution": "The crystal's structure or ground state is in some doubt; see the notes after the results.", "values": {"band_gap_eV": 0.89, "gap_type": "direct", "valence_top_at": "Γ", "conduction_bottom_at": "Γ", "least_direct_gap_eV": 0.89, "band_gap_with_spin_orbit_eV": 0.91, "least_direct_gap_with_spin_orbit_eV": 0.91}, "measured": ["Measured: band gap 0.9 eV (powder, diffuse reflectance)."], "structure": {"cell": {"a": 10.036}, "sites": [["Ag", "24f", 0.3708, 0, 0.25], ["Au", "8a", 0.125, 0.125, 0.125], ["Se", "16e", 0.2675, 0.2675, 0.2675]], "relaxed_in": "r²SCAN", "starting_structure": "a measured one from the Crystallography Open Database"}, "ground_state": {"method": "r²SCAN", "program": "dft", "energy_above_hull_meV_per_atom": 0, "band_gap_eV": 0.43, "band_gap_with_spin_orbit_eV": 0.45, "magnetic_order": "none"}, "notes_on_the_results": {"notes": ["The coupling changes the ground state's gap, and its direct gaps on average, by so little that the bands are taken not to be inverted by it.", "The remaining notes are on the crystal's structure and ground state.", "The ground state's band edges weren't searched for again with spin–orbit coupling, so its gap with that may be too wide."]}, "run_times": {"this_property": ["HSE06 single point, 2 runs (24 atoms): 19 s (2×2×2 k-mesh) and 48 s (3×3×3 k-mesh) on 16 vCPUs (AMD EPYC).", "HSE06 single point, 2 runs (24 atoms): 51 s (2×2×2 k-mesh) and 83 s (3×3×3 k-mesh) on 16 vCPUs (AMD EPYC).", "HSE06+SOC single point (24 atoms, 3×3×3 k-mesh): 5.1 min on 32 vCPUs (AMD EPYC).", "Together these used 3.6 vCPU-hours."]}}